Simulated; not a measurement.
{"formula": "SrHgNpBr6", "space_group": "P312", "property": "electric field gradients and quadrupole couplings", "method": {"name": "r²SCAN+rVV10", "program": "dft", "known_error": "These runs use the DFT code's usual PAW data, as the ground state did."}, "notes": ["The gradients are for atoms at rest. Vzz is the tensor's principal value of largest size. A coupling is the size of eQVzz/h, for the isotope's tabulated quadrupole moment Q (Stone, IAEA, INDC(NDS)-0833, 2021).", "Spin–orbit coupling is left out, which can move the gradients at and beside Hg and Np. In our tests it moved some heavy elements' by next to nothing, and Bi's in Bi₂Se₃ by over half.", "We haven't compared a gradient at Hg with measurement, so the known error doesn't cover it.", "The gradients are those of the magnetic state, whose order, uneven filling of the orbitals or slight distortion can give a site a gradient or an asymmetry that the structure's symmetry forbids. Where it makes a site's atoms differ, the largest is given. An NQR line leaves out the hyperfine field of that order, which would split it.", "The remaining notes are on the crystal's structure and ground state.", "A partly filled 5f shell has several states in r²SCAN, and a calculation can end in one that is up to 0.1 eV per atom above the lowest, with another gap and another ranking of the magnetic orders.", "The ground state's moments on neptunium are the spins alone, without the orbital moments that spin–orbit coupling brings. The real moments on neptunium, and their order, may be quite different, or they may vanish.", "r²SCAN puts the filled 5f levels of neptunium too high and the empty ones too low, so the real gap may be much wider than r²SCAN's, as it was by 1.5 to 2 eV in our tests of three dioxides.", "r²SCAN+rVV10 can choose the wrong magnetic order, or give one to a crystal that really has none."], "caution": "The crystal's structure or ground state is in some doubt; see the notes after the results.", "values": {"sites": {"Sr": {"Vzz_1e21_V_per_m2": 1.54, "asymmetry": 0.0, "isotope": "87Sr", "quadrupole_coupling_size_MHz": 11.4, "highest_NQR_line_MHz": 1.89}, "Hg": {"Vzz_1e21_V_per_m2": 0.168, "asymmetry": 0.0, "Vzz_axis": "along c", "isotope": "201Hg", "quadrupole_coupling_size_MHz": 1.57, "highest_NQR_line_MHz": 0.786}, "Np": {"Vzz_1e21_V_per_m2": null}, "Br": {"Vzz_1e21_V_per_m2": 9.33, "asymmetry": 0.75, "isotope": "79Br", "quadrupole_coupling_size_MHz": 69.7, "highest_NQR_line_MHz": 38.0}}}, "structure": {"cell": {"a": 7.676, "c": 6.952}, "sites": [["Sr", "1a", 0, 0, 0], ["Hg", "1d", "1/3", "2/3", 0.5], ["Np", "1e", "2/3", "1/3", 0], ["Br", "6l", 0.3597, 0.055, 0.7658]], "relaxed_in": "r²SCAN+rVV10", "starting_structure": "a calculated one from the Alexandria database"}, "ground_state": {"method": "r²SCAN+rVV10", "program": "dft", "energy_above_hull_meV_per_atom": 167, "magnetic_order": "ferromagnetic", "kind_of_order_is_decided_in_this_method": false}, "notes_on_the_results": {"notes": ["In 10²¹ V/m², Vzz comes out as −2.35 (asymmetry 0.00) at Np. That isn't given as a value, since the f shell may be partly filled, and this calculation can't be relied on for which of its orbitals are filled.", "The remaining notes are on the crystal's structure and ground state.", "The crystal's relaxation moved far from the starting structure.", "The crystal's strongest bonds, judged by their lengths, formed layers before its relaxation, and now form a three-dimensional network.", "The magnetic order is undecided, since the lowest states are too close to rank with confidence.", "The gap depends on the order: in r²SCAN+rVV10 and on the same k-points, another state, with opposed spins and no net moment, has a gap that is 0.07 eV wider."]}, "run_times": {"this_property": ["r²SCAN+rVV10 single point with electric field gradients (9 atoms, 150 k-points, spin-polarised): 67 s on 4 vCPUs (Intel Xeon)."]}}